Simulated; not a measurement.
{"formula": "RbEu2Br5", "space_group": "I4/mcm", "property": "effective masses", "method": {"name": "r²SCAN+rVV10 without spin–orbit coupling or phonons, as the bare bands' conductivity masses, averaged over each edge's carriers at 300 K", "program": "The DFT code and BoltzTraP2 26.3.1", "known_error": "We have no test on magnets or on bands as narrow as its holes', whose masses depend strongly on the functional, and whose real carriers often hop as small polarons."}, "notes": ["A carrier's mass is the harmonic mean over directions.", "The distance to the next band is the least at one k-point, among the states within 0.1 eV of the edge.", "A density-of-states mass is that of one band with both spins which would hold as many carriers.", "Spin–orbit coupling on its heavy atoms can change the masses markedly.", "The moments are held in their order, which a real crystal may have lost at 300 K. Another order, even of nearly the same energy, can halve or double a heavy mass.", "Values are capped at 50 mₑ. A heavier mass is only rough, and the interpolation's noise can make it far too light.", "r²SCAN+rVV10 puts europium's filled 4f states too high, so the holes here may be theirs where a real crystal's aren't.", "Coordinates of k are in the reciprocal axes of the conventional cell.", "The remaining notes are on the crystal's structure and ground state.", "r²SCAN can make the volume of a compound of divalent Eu 5% too small.", "r²SCAN puts europium's filled 4f states too high, so the real gap may be much wider than r²SCAN's.", "r²SCAN+rVV10 can choose the wrong magnetic order, or give one to a crystal that really has none."], "caution": "Some of these results are doubtful; see the notes after them.", "structure": {"cell": {"a": 8.39, "c": 14.215}, "sites": [["Rb", "4a", 0, 0, 0.25], ["Eu", "8h", 0.1556, 0.6556, 0], ["Br", "4c", 0, 0, 0], ["Br", "16l", 0.1486, 0.6486, 0.3655]], "relaxed_in": "r²SCAN+rVV10", "starting_structure": "a calculated one from the Open Quantum Materials Database"}, "values": {"electron_mass_mₑ": 0.97, "electron_masses_by_direction_mₑ": {"in the ab plane": 0.68, "along c": 6.8}, "electron_density_of_states_mass_mₑ": 0.75, "effective_density_of_conduction_states_at_300_K_per_cm3": 1.6e+19, "conduction_bottom_at": "zone-boundary point k = (0, 0, 1)", "distance_to_the_next_conduction_band_of_its_spin_eV": 0.49, "distance_to_the_conduction_bottom_of_the_other_spin_eV": 0.72, "hole_mass_mₑ": "over 50", "hole_masses_by_direction_mₑ": {"in the ab plane": "over 50", "along c": "over 50"}, "hole_density_of_states_mass_mₑ": 48, "effective_density_of_valence_states_at_300_K_per_cm3": 8.3e+21, "valence_top_at": "near k = (0.61, 0.03, 0)", "distance_to_the_next_valence_band_of_its_spin_eV": 0.0, "distance_to_the_valence_top_of_the_other_spin_eV": "over 3"}, "ground_state": {"method": "r²SCAN+rVV10", "program": "dft", "energy_above_hull_meV_per_atom": 18, "magnetic_order": "ferromagnetic", "kind_of_order_is_decided_in_this_method": false}, "notes_on_the_results": {"notes": ["The valence band comes within 0.02 eV of its top at the zone-boundary point k = (0, 0, 1) too.", "Holes, whose edge lies at a point near k = (0.61, 0.03, 0): 170 mₑ in the ab plane and 1200 along c, with a harmonic mean of 240. Their band comes within 0.02 eV of that edge at the zone-boundary point k = (0, 0, 1), where the gap counts as direct. Their density-of-states mass, that of one band with both spins which would hold as many carriers as all their valleys do, is 47.7 mₑ. At the edge's own wavevector, the next band of its spin lies 0.01 eV lower. Among the states within 0.1 eV of the edge, that vertical distance falls to zero. The other spin's edge lies about 3.25 eV lower.", "The gap of these bands, 1.12 eV, is well under HSE06's, 3.27, so their edges may be other states than the real ones, or have other shapes.", "The interpolation failed our checks on a uniform k-mesh of 125 points, so these masses are from one of 288, with any finer points near the band edges.", "A check of the slopes at some points suggests that the interpolation makes the holes about 13% too heavy.", "The remaining notes are on the crystal's structure and ground state.", "The crystal lies 18 meV per atom above another structure of this formula, one built by analogy with a form of RbSr₂Br₅, in space group P2_1/c.", "The magnetic order is undecided, since the lowest states are too close to rank with confidence."]}, "run_times": {"this_property": ["r²SCAN+rVV10 single point with band energies, 12 runs (16 atoms, 128 k-points, spin-polarised): from 9 s (bands at 1 k-point) to 2.9 min (bands at 320 k-points) on 16 vCPUs, summing to 14 min.", "BoltzTraP2, band interpolation and Boltzmann transport, 2 runs (16 atoms, 29 bands): 5 s (183 irreducible k-points) and 7 s (442 irreducible k-points) on 4 vCPUs (AMD EPYC).", "Together these used 3.6 vCPU-hours."]}}